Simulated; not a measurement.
{"formula": "V4Mo3Rh", "space_group": "Pmmm", "property": "relaxed structure and formation energy", "method": {"name": "r²SCAN", "program": "dft", "known_error": "On alloys and other crystals with few anions or none in our tests, it missed measured formation enthalpies by 0.05 eV per atom and volumes by 1.5% on average. Its competing phases and elements may have used any of our builds. Put on one zero, their energies agreed within 0.13 meV per atom in nine of ten, but about one magnetic run in fifty ended in another state."}, "notes": ["A learned potential took the relaxation's first steps, and DFT finished it. No distortion of lower symmetry was looked for, except any that an order of spins or orbitals brings, so the crystal may be unstable against one.", "The hull is built from a list of measured and predicted phases of these elements, in the same method. Most of those were relaxed by a learned potential and then loosely by DFT, which in a few left the potential's cell as it was.", "In our tests the cohesive energies of 22 transition metals missed by 0.4 eV per atom on average, and a compound carries its elements' errors in proportion.", "The states at the Fermi level are averaged over about 0.1 eV.", "A label such as V1 counts that element's sites, in the structure's order.", "The formation energy is relative to bcc V, bcc Mo and fcc Rh.", "Our list of phases has no other structure of this formula, so none was compared."], "structure": {"cell": {"a": 3.037, "b": 4.321, "c": 8.586}, "sites": [["V", "1a", 0, 0, 0], ["V", "1c", 0, 0, 0.5], ["V", "2r", 0, 0.5, 0.2476], ["Mo", "1f", 0.5, 0.5, 0], ["Mo", "2s", 0.5, 0, 0.2557], ["Rh", "1h", 0.5, 0.5, 0.5]], "relaxed_in": "r²SCAN", "before_relaxation": {"source": "a calculated one from the Alexandria database", "space_group": "Pmmm", "cell": {"a": 3.057, "b": 4.347, "c": 8.633}, "sites": [["V", "1a", 0, 0, 0], ["V", "1c", 0, 0, 0.5], ["V", "2r", 0, 0.5, 0.2471], ["Mo", "1f", 0.5, 0.5, 0], ["Mo", "2s", 0.5, 0, 0.2554], ["Rh", "1h", 0.5, 0.5, 0.5]]}}, "values": {"formation_energy_eV_per_atom": -0.224, "energy_above_hull_meV_per_atom": 14, "cohesive_energy_eV_per_atom": 5.35, "band_gap_eV": 0.0, "states_at_fermi_level_per_eV_per_atom": 0.64, "unenhanced_sommerfeld_coefficient_mJ_per_K2_per_mol_of_atoms": 1.5, "density_g_per_cm3": 8.76, "volume_Å3_per_atom": 14.08, "magnetic_order": "none", "dimensions_of_bonding": 3, "is_polar": false, "nearest_neighbours_Å": {"V–Mo": 2.59, "V–Rh": 2.64}, "neighbours": {"V1": "8 Mo (4 at 2.64 and 4 at 2.67 Å) and 6 V (4 at 3.03 and 2 at 3.04 Å)", "V2": "4 Mo at 2.59 Å, 4 Rh at 2.64 Å and 6 V (2 at 3.04 and 4 at 3.06 Å)", "V3": "6 Mo (2 at 2.61 and 4 at 2.64 Å), 2 Rh at 2.65 Å and 6 V (2 at 3.03, 2 at 3.04 and 2 at 3.06 Å)", "Mo1": "8 V (4 at 2.61 and 4 at 2.64 Å) and 6 Mo (2 at 3.04 and 4 at 3.08 Å)", "Mo2": "8 V (2 at 2.59, 4 at 2.64 and 2 at 2.67 Å), 2 Rh at 3.01 Å and 4 Mo (2 at 3.04 and 2 at 3.08 Å)", "Rh": "8 V (4 at 2.64 and 4 at 2.65 Å), 4 Mo at 3.01 Å and 2 Rh at 3.04 Å"}, "lowest_mixture_of_other_formulas": [{"formula": "V6Mo5Rh", "space_group": "Immm", "share_of_atoms": 0.9, "formation_energy_eV_per_atom": -0.216, "structure_is_from": "Alexandria"}, {"formula": "VRh", "space_group": "Cmmm", "share_of_atoms": 0.1, "formation_energy_eV_per_atom": -0.442, "structure_is_from": "the Materials Project"}], "energy_above_that_mixture_meV_per_atom": 14}, "notes_on_the_results": {"notes": ["No lower state came from starting with parallel or opposed spins."]}, "run_times": {"relaxation_and_ground_state": ["The learned potential PET-OMat, first guess at the structure, which DFT may not use (8 atoms): 6 s on 4 vCPUs (AMD EPYC).", "r²SCAN single point, 15 runs: from 9 s (8 atoms, 288 k-points, light settings) to 46 s (16 atoms, 128 k-points, spin-polarised, light settings) on 4 vCPUs (AMD EPYC), summing to 5.3 min.", "r²SCAN single point, 3 runs (16 atoms, spin-polarised, light settings): from 12 s to 13 s (both of those: 144 k-points) on 16 vCPUs (AMD EPYC), summing to 37 s.", "r²SCAN relaxation, 2 runs (8 atoms, 5 steps): 9 s (324 k-points) and 13 s (800 k-points) on 16 vCPUs (AMD EPYC).", "r²SCAN single point with band energies (8 atoms, 420 k-points, bands at 336 k-points): 10 s on 16 vCPUs (AMD EPYC).", "Together these used 40 vCPU-minutes."]}}